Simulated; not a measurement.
{"formula": "MnC4N6", "space_group": "P4_2/mnm", "property": "magnetic ground state among collinear orders", "method": {"name": "r²SCAN", "program": "dft", "known_error": "On insulators without a U in our tests, it told rightly whether a magnet has a net moment or is an antiferromagnet in 124 of 135, missed measured ordered moments by 0.4 μB on average, and gave an order to 9 of 22 that really have none. Its competing phases and elements may have used one too. Put on one zero, their energies agreed within 0.13 meV per atom in nine of ten, but about one magnetic run in fifty ended in another state."}, "notes": ["The moments are spins alone, and a site's is that within a sphere whose radius is about 0.4 of its atom's shortest bond."], "caution": "Some of these results are doubtful; see the notes after them.", "values": {"magnetic_order": "antiferromagnetic", "kind_of_order_is_decided_in_this_method": true, "net_moment_μB_per_formula_unit": 0.0, "site_moments_μB": {"Mn": [4.17, -4.17]}, "list_of_orders": [{"order": "the ground state's order (spins opposed in all of the Mn–Mn pairs at 6.20 Å and none at 6.95 Å)", "energy_meV_per_magnetic_atom": -13.9}, {"order": "spins opposed in half of the Mn–Mn pairs at 6.20 Å and half at 6.95 Å", "energy_meV_per_magnetic_atom": -8.7}, {"order": "spins opposed in half of the Mn–Mn pairs at 6.20 Å and none at 6.95 Å", "energy_meV_per_magnetic_atom": -8.6}, {"order": "spins opposed in half of the Mn–Mn pairs at 6.20 Å and all at 6.95 Å", "energy_meV_per_magnetic_atom": -7.0}, {"order": "parallel spins", "energy_meV_per_magnetic_atom": 0}]}, "structure": {"cell": {"a": 6.953, "c": 7.541}, "sites": [["Mn", "2a", 0, 0, 0], ["C", "8j", 0.302, 0.302, 0.1504], ["N", "4f", 0.2372, 0.2372, 0], ["N", "8j", 0.3494, 0.3494, 0.2918]], "relaxed_in": "r²SCAN", "starting_structure": "a calculated one from the Materials Cloud three-dimensional crystals database, as copied in the data set Massive Atomic Diversity"}, "ground_state": {"method": "r²SCAN", "program": "dft", "energy_above_hull_meV_per_atom": 301}, "notes_on_the_results": {"notes": ["By their coarse meshes of k-points, the list's energies can be several meV off.", "Spins are opposed in all of the Mn–Mn pairs at 6.20 Å and in none at 6.95 Å. The spins form alternating (001) layers, 3.8 Å apart. With its spins parallel, the net moment is 5.00 μB per formula unit, which counts the spin outside the spheres too.", "This is the lowest state found from five collinear starts. The list's distances and energies, per Mn, are from rougher runs with fewer k-points, on the structure relaxed from parallel spins. With the full k-points, and relaxed only where that promised a gain, this state lies 13.9 meV per Mn below parallel spins. Relaxing this order promised next to no gain, so its structure is the one to which the parallel start relaxed.", "Without a U, the gap in r²SCAN of a compound with moments on an open d shell can be several times too narrow."]}}